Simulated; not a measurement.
{"formula": "YTaCo2Sb2", "space_group": "Pmn2_1", "property": "orbital make-up of the electronic states", "method": {"name": "r²SCAN, with Löwdin's projections of the states", "program": "our DFT code", "known_error": "In our tests on 61 crystals, our DFT code and VASP agreed within 0.05 eV on a centre and 1 point on a share nine times in ten, but another choice of orbitals often changes a share by 10 to 60% of itself, and typically moves a centre by 0.1 eV, or by 0.3 for an early metal's d and 0.7 for a metal's p."}, "notes": ["Our DFT code projects the states on free atoms' orbitals, made orthogonal by Löwdin's method, and our own script averages over energy, so counts and shares are approximate.", "A shell's centre is the mean energy of the middle 80% of its filled states, over all its element's atoms, and its marks are the means around their 10% and 90% points. Its count includes its share of the bonds, so a formally empty shell has one too.", "Energies are from the valence-band top, and states are counted down to −12 eV, or −17 for Y 4d, Ta 5d, Sb 5s and Sb 5p. A shell may have gaps between its marks, so its centre is a mean and needn't be a level. Weight in a distant band can pull a mark far out, and the centre too.", "The shares of the highest filled and the lowest empty state are means over any states that are degenerate with them. Those within 0.3 eV can differ, since a flatter band nearby can outweigh that state.", "The rest of the states lies in shells that aren't named, such as most elements' outer s, or in no orbital, as between the atoms. Most metals' empty p shells aren't projected on, so their neighbours' counts and shares take in part of that weight.", "The d shell of Y is wide enough to take in part of the neighbours' states, so its weight in the filled states can be too high.", "These states are calculated without spin–orbit coupling, which would split Sb 5p and Ta 5d.", "The remaining notes are on the crystal's structure and ground state.", "r²SCAN puts the magnetic metals Cr, Fe and Co too low in energy beside many of their compounds, so one that has been made can seem unstable, most of all where that element is among its competing phases."], "caution": "The crystal's structure or ground state is in some doubt; see the notes after the results.", "structure": {"cell": {"a": 4.288, "b": 8.696, "c": 6.112}, "sites": [["Y", "2a", 0, 0.121, 0], ["Ta", "2a", 0, 0.6199, 0.0133], ["Co", "2a", 0, 0.3911, 0.2719], ["Co", "2a", 0, 0.8445, 0.2309], ["Sb", "2a", 0, 0.1381, 0.4995], ["Sb", "2a", 0, 0.6217, 0.5173]], "relaxed_in": "r²SCAN", "starting_structure": "a calculated one from the Open Quantum Materials Database"}, "values": {"filled_shells": {"Y 4d": {"electrons_per_atom": 2.4, "centre_eV": -2.13, "lower_mark_eV": null, "upper_mark_eV": -0.2}, "Ta 5d": {"electrons_per_atom": 4.0, "centre_eV": -2.31, "lower_mark_eV": -5.5, "upper_mark_eV": -0.6}, "Co 3d": {"electrons_per_atom": 8.1, "centre_eV": -1.32, "lower_mark_eV": -3.0, "upper_mark_eV": -0.4}, "Sb 5s": {"electrons_per_atom": 1.5, "centre_eV": -9.97, "lower_mark_eV": -10.7, "upper_mark_eV": -7.5}, "Sb 5p": {"electrons_per_atom": 3.6, "centre_eV": -3.41, "lower_mark_eV": -5.2, "upper_mark_eV": -1.0}}, "shares_within_0.3_eV_of_the_valence_band_top_percent": {"Co 3d": 53, "Y 4d": 19, "Sb 5p": 12, "Ta 5d": 10, "the rest": 6}, "shares_within_0.3_eV_of_the_conduction_band_bottom_percent": {"Co 3d": 50, "Ta 5d": 20, "Y 4d": 15, "Sb 5p": 11, "Sb 5s": 1, "the rest": 4}, "shares_of_the_highest_filled_state_percent": {"Co 3d": 63, "Y 4d": 14, "Sb 5p": 9, "Ta 5d": 7, "the rest": 7}, "shares_of_the_lowest_empty_state_percent": {"Co 3d": 57, "Ta 5d": 18, "Y 4d": 14, "Sb 5p": 9, "the rest": 2}}, "ground_state": {"method": "r²SCAN", "program": "our DFT code", "energy_above_hull_meV_per_atom": 86, "magnetic_order": "none"}, "notes_on_the_results": {"notes": ["Part of Y 4d lies far down, among the s bands, which pull its lower mark down to −7.3 eV, so that isn't given as a value.", "The remaining notes are on the crystal's structure and ground state.", "Without spin–orbit coupling, a narrow gap in r²SCAN of a compound of Sb, Te, Hg or Tl can be too wide as well as too narrow."]}, "run_times": {"this_property": ["Our DFT code, r²SCAN single point with density of states (12 atoms, 72 k-points, 819-point k-mesh for the density of states): 43 s on 16 vCPUs (AMD EPYC)."]}}